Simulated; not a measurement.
{"formula": "FePt9Ga2", "space_group": "P4/mmm", "property": "electric field gradients and quadrupole couplings", "method": {"name": "r²SCAN", "program": "dft", "known_error": "These runs use the DFT code's usual PAW data, as the ground state did."}, "notes": ["The gradients are for atoms at rest. Vzz is the tensor's principal value of largest size. A coupling is the size of eQVzz/h, for the isotope's tabulated quadrupole moment Q (Stone, IAEA, INDC(NDS)-0833, 2021). A site's number counts its element's sites in the structure's order.", "Spin–orbit coupling is left out, which can move the gradients at and beside Pt. In our tests it moved some heavy elements' by next to nothing, and Bi's in Bi₂Se₃ by over half.", "The gradients are those of the magnetic state, whose order, uneven filling of the orbitals or slight distortion can give a site a gradient or an asymmetry that the structure's symmetry forbids. Where it makes a site's atoms differ, the largest is given. An NQR line leaves out the hyperfine field of that order, which would split it.", "The remaining notes are on the crystal's structure and ground state.", "r²SCAN puts the magnetic metals Cr, Fe and Co too low in energy beside many of their compounds, so one that has been made can seem unstable, most of all where that element is among its competing phases.", "r²SCAN can give a metal moments that are too large, or that the real one lacks, and can choose the wrong order."], "caution": "Some of these results are doubtful; see the notes after them.", "values": {"sites": {"Fe": {"Vzz_1e21_V_per_m2": -0.79, "asymmetry": 0.34}, "Pt1": {"Vzz_1e21_V_per_m2": -7.57, "asymmetry": 0.16, "Vzz_axis": "along c"}, "Pt2": {"Vzz_1e21_V_per_m2": -14.9, "asymmetry": 0.13, "Vzz_axis": "at right angles to c"}, "Pt3": {"Vzz_1e21_V_per_m2": -12.5, "asymmetry": 0.01, "Vzz_axis": "along c"}, "Pt4": {"Vzz_1e21_V_per_m2": -9.39, "asymmetry": 0.07, "Vzz_axis": "at right angles to c"}, "Ga": {"Vzz_1e21_V_per_m2": 0.2, "asymmetry": 0.17, "isotope": "69Ga", "quadrupole_coupling_size_MHz": 0.842, "highest_NQR_line_MHz": 0.423}}}, "structure": {"cell": {"a": 3.898, "c": 11.723}, "sites": [["Fe", "1a", 0, 0, 0], ["Pt", "1c", 0.5, 0.5, 0], ["Pt", "2e", 0, 0.5, 0.5], ["Pt", "2h", 0.5, 0.5, 0.3328], ["Pt", "4i", 0, 0.5, 0.1646], ["Ga", "2g", 0, 0, 0.3336]], "relaxed_in": "r²SCAN", "starting_structure": "a calculated one from the Alexandria database"}, "ground_state": {"method": "r²SCAN", "program": "dft", "energy_above_hull_meV_per_atom": 12, "magnetic_order": "antiferromagnetic"}, "notes_on_the_results": {"notes": ["By Löwdin's projections in the DFT code, Pt2's d orbitals hold 8.95 electrons, and dxy + dx²−y² − (dxz + dyz)/2 − dz² is +0.05, with z along the axis of Vzz; Pt3's d orbitals hold 8.96 electrons, and dxy + dx²−y² − (dxz + dyz)/2 − dz² is +0.06, with z along the axis of Vzz; Pt4's d orbitals hold 8.97 electrons, and dxy + dx²−y² − (dxz + dyz)/2 − dz² is +0.07, with z along the axis of Vzz. These counts move charge from anions to cations, so they compare only between sites with like neighbours, and to about 0.03 electron. A positive imbalance makes Vzz more positive, but uneven p orbitals, which aren't counted, often outweigh it.", "The gradient at Pt1, Pt2, Pt3 and Pt4 is what is left of large parts that cancel.", "At Fe and Ga, a coarser mesh of k-points may change the gradient by up to a quarter, or by 0.04 × 10²¹ V/m² where it is small.", "We haven't compared a gradient at Pt1, Pt2, Pt3 and Pt4 with measurement, so the known error doesn't cover it."]}, "run_times": {"this_property": ["r²SCAN single point with electric field gradients (24 atoms, 528 k-points, spin-polarised): 5.6 min on 16 vCPUs (Intel Xeon).", "r²SCAN single point with electric field gradients on a coarser k-mesh as a check (24 atoms, 270 k-points, spin-polarised): 91 s on 16 vCPUs (Intel Xeon).", "r²SCAN single point (24 atoms, 270 k-points, spin-polarised): 79 s on 16 vCPUs (AMD EPYC).", "Together these used 2.3 vCPU-hours."]}}